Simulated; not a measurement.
{"formula": "YWN3", "space_group": "P2_1/m", "property": "point defect", "of": {"defect": "N vacancy", "site": ["N", "2e", 0.5612, 0.25, 0.6637]}, "method": {"name": "DD-RSH-CAM supercell at one k-point, with the atoms held where r²SCAN left them after a search in PBEsol, and corrected for its size", "program": "VASP 6.6.1, with our DFT code for the band gap and the permittivities, and pydefect 0.10.1 for the correction", "known_error": "Seven anion vacancies' levels were 0.2 eV from measured ones on average."}, "notes": ["VASP then ran DD-RSH-CAM on three of the defect's structures and on the perfect cell, with the atoms held. Those are the states that were stable in r²SCAN or might become so, and the hybrid hasn't tested any other charge. The valence-band top is the perfect cell's highest level, moved by r²SCAN's step from its k-point to the true top, and the gap of 2.8 eV is DD-RSH-CAM's by our DFT code. These values leave out spin–orbit coupling, which hardly changes the ground state's gap. DD-RSH-CAM's share of exact exchange falls from 100% at short range to 15% at long range, which is the inverse of the crystal's electronic permittivity, and is half way between at 0.4 Å. Where a band edge is made of d levels whose shell isn't full, DD-RSH-CAM's gap can be far too wide: by 1 to 3 eV in the monoxides from MnO to NiO (Liu et al., 2020, J. Phys.: Condens. Matter 32, 015502). In our tests it is 0.7 eV too wide in TiO₂, whose shell is empty, and in LiCoO₂, whose cobalt has no moment, it is 6.5 eV where HSE06 gives 4.2.", "The remaining notes are on the crystal's structure and ground state.", "The gap in r²SCAN is typically 20 to 30% too narrow, by our tests."], "caution": "Some of these results are doubtful; see the notes after them.", "structure": {"cell": {"a": 5.714, "b": 3.633, "c": 7.924, "beta": 108.28}, "sites": [["Y", "2e", 0.2015, 0.25, 0.3998], ["W", "2e", 0.3847, 0.25, 0.8197], ["N", "2e", 0.0728, 0.25, 0.6539], ["N", "2e", 0.5612, 0.25, 0.6637], ["N", "2e", 0.6324, 0.25, 0.0904]], "relaxed_in": "r²SCAN", "starting_structure": "a calculated one from the Materials Project"}, "values": {"host_band_gap_eV": 2.76, "stable_charges": [3, 2, 1, 0], "further_charges_may_be_stable": true, "transition_levels": [{"charges": "+3/+2", "above_valence_band_eV": 1.77, "below_conduction_band_eV": 0.99}, {"charges": "+2/+1", "above_valence_band_eV": 1.78, "below_conduction_band_eV": 0.98}, {"charges": "+1/0", "above_valence_band_eV": null, "below_conduction_band_eV": null}]}, "ground_state": {"method": "r²SCAN", "program": "our DFT code", "energy_above_hull_meV_per_atom": 36, "magnetic_order": "none"}, "notes_on_the_results": {"notes": ["Charges from +3 to +1 were calculated, in a supercell of 80 atoms whose images lie 10.9 Å apart. There, at one mean-value k-point, away from Γ, VASP relaxed eight defect structures with PBEsol, and then, with r²SCAN, the best at each charge that the defect held. A relaxation stops, often at its first step in the second functional, once it is predicted to gain under 4 meV more in the first or 8 meV in the second, and that gain is counted. One that runs out of steps may have up to 50 meV left. The size correction (after Kumagai and Oba) uses a static permittivity of 13 to 24 by axis. Of three sites it is on the one that is lowest at a charge of +3, by 0.09 and 0.10 eV in PBEsol. Its other charges were started only there, and on another site its levels may differ.", "As the Fermi level rises through the gap, the defect's charge goes from +3 to +2, then +1, then 0. (+3/+2) lies 1.77 eV above the valence-band top and 0.99 eV below the conduction-band bottom. (+2/+1) lies 1.78 eV above the valence-band top and 0.98 eV below the conduction-band bottom. (+1/0) isn't settled: at a charge of 0, its electron might trap itself in so polar a crystal, and no distortion that would trap it was calculated. It isn't known whether the defect can turn negative.", "Counting from the valence-band top, the study from r²SCAN's energies, in HSE06's gap of 2.4 eV, has (+3/+2) at 1.48 eV; (+2/+1) at 1.59 eV; (+1/0) not settled. That puts (+3/+2) 0.90 eV and (+2/+1) 0.80 eV below HSE06's conduction-band bottom.", "At a charge of +3, one N atom nearby moves 2.7 Å, into the empty site (so that the vacancy is then on that atom's site), and then has 1 W at 1.85 Å and 3 Y at 2.40 to 2.49 Å. At a charge of +2, with one unpaired electron and 47% of the atoms' spin on one W, one N atom nearby moves 2.6 Å, into the empty site (so that the vacancy is then on that atom's site), and then has 1 W at 1.82 Å and 3 Y at 2.41 to 2.49 Å. At a charge of +1, one N atom nearby moves 2.6 Å, into the empty site (so that the vacancy is then on that atom's site), and then has 1 W at 1.82 Å and 3 Y at 2.38 to 2.49 Å.", "At a charge of +2, DD-RSH-CAM leaves a force of 0.8 eV/Å, net of any in the perfect cell, on an atom, so that state might gain up to some tenths of an eV by relaxing.", "At a charge of +3, +2 and +1 the vacancy has moved from the site that is named to a neighbouring one, which may be of another kind. Only the nearest neighbours are listed, so longer bonds may be left out.", "The charge +2 is stable by only 0.01 eV, which is within this method's error, so it may not be stable at all.", "The remaining notes are on the crystal's structure and ground state.", "The crystal lies 36 meV per atom above another structure of this formula, one from our own calculations in space group Pnma."]}, "run_times": {"this_property": ["Our DFT code, r²SCAN DFPT permittivity and Born charges with their ground state (10 atoms, 96 k-points, further k-points of its own for the field's response): 18 s on 16 vCPUs (AMD EPYC).", "Our DFT code, RPA@r²SCAN dielectric matrix at one q-point with its ground state (10 atoms, 4 k-points, 651 empty bands, 150 eV screening cutoff): 12 s on 16 vCPUs (AMD EPYC).", "Our DFT code, DD-RSH-CAM single point (10 atoms, 60 k-points): 55 s on 16 vCPUs (AMD EPYC).", "Our DFT code, DD-RSH-CAM's screened stand-in single point with band energies (10 atoms, 60 k-points, bands at 1 k-point): 57 s on 16 vCPUs (AMD EPYC).", "Our DFT code, r²SCAN single point (10 atoms, 60 k-points): 7 s on 4 vCPUs (AMD EPYC).", "Our DFT code, HSE06 single point with band energies (10 atoms, 60 k-points, bands at 1 k-point): 62 s on 16 vCPUs (AMD EPYC).", "Our DFT code, r²SCAN single point with band energies (10 atoms, 120 k-points, bands at 4 k-points): 9 s on 4 vCPUs (AMD EPYC).", "Our DFT code, r²SCAN DFPT Γ-point phonons, permittivity and Born charges with their ground state (10 atoms, 96 k-points, further k-points of its own for the field's response): 36 s on 16 vCPUs (AMD EPYC).", "pydefect, finite-size charge corrections, 14 runs: 2 to 5 s each on 4 vCPUs, summing to 46 s.", "Its runs, timed or not, include those on the perfect crystal, and the semilocal search for the defect's structures."]}}